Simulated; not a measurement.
{"formula": "Zn2SiO4", "space_group": "R-3", "property": "large polarons", "method": {"name": "r²SCAN, by Fröhlich's model and Feynman's solution of it, from the band masses, the Born charges and the vibrations at Γ", "program": "dft", "known_error": "In our tests on six simple semiconductors and halides, the electrons' coupling lay within 20% of the value that follows from measurements in five (listed by Devreese, arXiv:cond-mat/0004497) and was half of it in CuCl (whose measured phonon we took from memory), and holes, edges of d or f bands and compounds of Pb, Bi or Po weren't tested."}, "notes": ["Masses are in electron masses, at the polar phonons' energy from each band edge, and α is the Fröhlich coupling. The model leaves out short-range forces, which can trap a carrier whatever its α.", "The remaining notes are on the crystal's structure and ground state.", "The gap in r²SCAN is typically 20 to 30% too narrow, by our tests."], "caution": "Some of these results are doubtful; see the notes after them.", "values": {"electron_frohlich_coupling": 1.84, "electron_polaron_binding_meV": 118, "electron_polaron_mass_m_e": 0.56, "hole_frohlich_coupling": 5.38, "hole_polaron_binding_meV": 367, "hole_polaron_mass_m_e": 22, "mean_longitudinal_polar_phonon_meV": 63}, "structure": {"cell": {"a": 13.944, "c": 9.288}, "sites": [["Zn", "18f", 0.0171, 0.2095, 0.0844], ["Zn", "18f", 0.0222, 0.2144, 0.4184], ["Si", "18f", 0.0155, 0.2114, 0.7504], ["O", "18f", 0.0035, 0.3219, 0.7488], ["O", "18f", 0.0771, 0.2058, 0.8965], ["O", "18f", 0.0821, 0.208, 0.6068], ["O", "18f", 0.1049, 0.2153, 0.2501]], "relaxed_in": "r²SCAN", "starting_structure": "a measured one from the Crystallography Open Database"}, "ground_state": {"method": "r²SCAN", "program": "dft", "energy_above_hull_meV_per_atom": 0, "magnetic_order": "none"}, "notes_on_the_results": {"notes": ["ε∞ is 2.97 and ε₀ is 6.87, and 1/ε∞ − 1/ε₀, as a mean over directions, is 0.191. The longitudinal polar modes that screen most lie between 28 and 125 meV. One mean stands for them only roughly.", "Electrons, at Γ: the conductivity mass is 0.39, and α uses ⟨√m⟩² = 0.39. Summed over the polar modes, α is 1.84, and with a mean phonon of 63 meV the length √(ħ/2mω) is 12.5 Å. The polaron is bound by 118 meV, and its mass is 0.56.", "Holes, at Γ: the conductivity mass is 4.6, and α uses ⟨√m⟩² = 3.3. Summed over the polar modes, α is 5.38, and with a mean phonon of 63 meV the length √(ħ/2mω) is 4.3 Å. The polaron is bound by 367 meV, and its mass is 22. So heavy a carrier, with so short a length, may really be a small polaron, which this model doesn't describe.", "Each band within 0.12 eV of an edge is calculated out to 0.4 Å⁻¹ from it, and interpolated smoothly between the calculated directions. The conductivity mass is from the carriers' mean squared speed in those bands, by Boltzmann's weights. Their kT is set to two fifths of the phonons' energy, so that a parabolic band's current would be carried at that energy.", "For the coupling and the range of masses, a band is taken as a parabola in each direction, which understates α and the polaron's mass where it flattens further out. Where it doesn't reach the phonons' energy, the parabola is fitted where it comes nearest to that, and is rough. In the coupling, a split-off band counts by its Boltzmann factor at 300 K, or is left out if it's over 0.04 eV away and flat in some direction. A polaron's mass is the conductivity mass times the factor that Feynman's whole solution gives for the ellipsoid that best fits its band."]}, "run_times": {"this_property": ["r²SCAN DFPT Γ-point phonons, permittivity and Born charges with their ground state (42 atoms, 3×3×3 k-mesh, 4×4×4 k-mesh for the field's response in a reduced basis): 49 min on 16 vCPUs (AMD EPYC).", "r²SCAN single point with band energies (42 atoms, 3×3×3 k-mesh, bands at 77 k-points): 20 s on 16 vCPUs (AMD EPYC).", "Together these used 13 vCPU-hours."]}}